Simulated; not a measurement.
{"molecule": "BF(NH2)2", "what": "The cross section and rate for the ionisation of diaminofluoroborane by electrons, with its polarisability, in the gas", "formula": "H4BFN2", "ligands": {"NH2": "amido"}, "about": "Each species is calculated as one molecule in vacuum, in its lowest form found. Molecules are chosen to fill series, and some have never been made.", "series": ["The ions of MF(NH2)2, in the gas", "The ions of B(NH2)2X, in the gas", "The ions of BFX2, in the gas", "The ions of BF₃₋ₙ(NH2)ₙ, in the gas", "The ions of BF(NH2)ₙ, in the gas"], "method": {"structure": "The lowest form found of the neutral, a singlet, from starts that the learned potential OrbMol-v2 proposed. It was relaxed in ωB97X-D3(BJ), in PySCF.", "cross_section": "The binary-encounter-Bethe (BEB) model of Kim and Rudd (Phys. Rev. A 50, 3954), a formula with no fitted constant, on the binding and kinetic energies of Hartree–Fock orbitals from PySCF 2.15.1. Those are in def2-TZVP. The level with the largest share (100%) of the orbital that ωB97X-D3(BJ)'s ion lacks is moved to ωB97M-V's vertical ionisation energy, as is any that lies above that, and the others keep Hartree–Fock's energies, which are often too deep. The rates depend strongly on those levels, so they're rougher than the peak. It's the total over all the ions that a collision gives, but leaves out excitation followed by autoionisation. Orbitals of like energies are listed together.", "on_G₀W₀'s_levels": "The same sum, on ωB97X-D3(BJ)'s orbitals in that basis, with their binding energies from PySCF's G₀W₀ (density-fitted, by analytic continuation), and with no level moved. Each estimates a band of the photoelectron spectrum, without spin–orbit coupling, though beyond about 20 eV a real band often breaks up into satellites. Levels that DFT puts deeper than 40 eV only keep DFT's energies, and are marked so. A level's make-up is Löwdin's, in the free atoms' orbitals.", "dipole_and_polarisability": "ωB97M-V without its VV10 term, in PySCF, with all electrons in x2c-TZVPPall and diffuse functions. The polarisability is the electronic part alone, from the dipole in small static fields."}, "checks_against_measurements": ["On 13 measured peak cross sections of main-group molecules (etchants, CO2 and halides of Si, Ga, Ge and Sn), BEB on Hartree–Fock's levels is off by a mean of 1.54 Å² (20.6%), and it misses the limits that were set beforehand (20% in values, 50% in their differences, and 85% of those with the right sign). Its mean signed error is -9.8%, and its largest is 3.71 Å². Its differences between related molecules are 38% off, and 10 of the 11 that are clearly not zero have the right sign. On those 13, BEB on G₀W₀'s levels is off by 22.7%, and misses the limits too. On 7 more (alcohols, oxides of nitrogen and C2H2), which are too few to judge, the two are off by 12.5% and 20.6%, or 16.1% and 19.5% with a rough value for SiMe4.", "The rates, and the cross sections away from the peak, aren't checked.", "On 240 measured photoelectron bands up to 20 eV, of 50 small closed-shell molecules with no metal (matched in order), G₀W₀ is off by a mean of 0.24 eV (1.6%) and at most 1.0 eV, which passes the limit of 3% that was set beforehand. On 58 measured first bands of closed shells, many with heavy atoms, G₀W₀ is off by a mean of 0.15 eV (1.3%) and at most 0.5 eV, which passes the limit of 3% that was set beforehand. Radicals' aren't checked.", "On 16 measured polarisabilities (of hydrides, halides, three metallocenes and OsO4), ωB97M-V is off by a mean of 0.31 Å³ (3.6%), which passes the limit of 6% that was set beforehand, as do its trends. It had no case like this one, so this counts as unchecked."], "vertical_ionisation_energy_eV": {"ωB97M-V": 9.78, "PBE0-D3(BJ)": 9.55, "r²SCAN-D4": 9.38, "B2GP-PLYP-D3(BJ)": 9.77, "CCSD(T)": 9.88}, "Hartree–Fock_orbitals_[binding_eV,kinetic_eV,electrons]": [[10.7, 42.9, 2, "moved to the ionisation energy"], [12.5, 41.2, 2], [15.6, 64.3, 2], [17.1, 52.0, 4], [17.6, 76.9, 2], [19.1, 38.6, 2], [19.1, 51.1, 2], [20.6, 65.8, 2], [30.8, 51.4, 2], [31.7, 50.4, 2], [42.8, 102.6, 2], [207.9, 296.6, 2], [422.8, 601.7, 4], [714.6, 1013.3, 2]], "BEB_cross_section_Å²": {"10 eV": 0.0247, "12 eV": 0.263, "15 eV": 0.763, "20 eV": 1.86, "30 eV": 4.16, "50 eV": 6.44, "70 eV": 7.19, "100 eV": 7.32, "200 eV": 6.2, "500 eV": 3.84, "1000 eV": 2.38}, "its_peak": {"eV": 90, "Å²": 7.35}, "BEB_rate_coefficient_for_Maxwellian_electrons_m³_per_s": {"kT = 2 eV": {"value": 1.4e-16, "with_the_methods'_highest_and_lowest_ionisation_energies": [1.3e-16, 1.7e-16]}, "kT = 3 eV": {"value": 1.1e-15, "with_the_methods'_highest_and_lowest_ionisation_energies": [1.1e-15, 1.3e-15]}, "kT = 5 eV": {"value": 7.3e-15, "with_the_methods'_highest_and_lowest_ionisation_energies": [7.2e-15, 8e-15]}, "kT = 10 eV": {"value": 4.2e-14, "with_the_methods'_highest_and_lowest_ionisation_energies": [4.1e-14, 4.4e-14]}}, "on_G₀W₀'s_levels": {"G₀W₀_levels_[binding_eV,kinetic_eV,electrons,make-up]": [[9.9, 44.2, 2, "100% N 2p"], [11.6, 46.3, 2, "73% N 2p"], [14.1, 78.1, 2, "69% F 2p, 23% N 2p"], [15.6, 72.4, 2, "80% F 2p"], [15.9, 47.6, 2, "57% N 2p, 22% H 1s"], [16.0, 62.8, 2, "44% F 2p, 36% N 2p"], [17.8, 40.5, 4, "59% N 2p, 21% H 1s"], [18.8, 60.1, 2, "38% N 2p, 37% F 2p"], [27.1, 52.3, 2, "60% N 2s, 23% H 1s"], [27.8, 51.3, 2, "59% N 2s, 23% H 1s"], [36.9, 102.8, 2, "82% F 2s"], [187.3, 296.1, 2, "99% B 1s", "DFT's"], [391.5, 601.3, 4, "100% N 1s", "DFT's"], [672.9, 1012.8, 2, "100% F 1s", "DFT's"]], "BEB_cross_section_Å²": {"10 eV": 0.0062, "12 eV": 0.258, "15 eV": 0.834, "20 eV": 2.25, "30 eV": 4.79, "50 eV": 7.25, "70 eV": 8.02, "100 eV": 8.11, "200 eV": 6.82, "500 eV": 4.2, "1000 eV": 2.6}, "its_peak": {"eV": 88, "Å²": 8.16}, "BEB_rate_coefficient_for_Maxwellian_electrons_m³_per_s": {"kT = 2 eV": 1.4e-16, "kT = 3 eV": 1.2e-15, "kT = 5 eV": 8.4e-15, "kT = 10 eV": 4.8e-14}, "agreement": "Its first level, at 9.94 eV, is 2% above ωB97M-V's vertical ionisation energy. Its peak is 11% above that on Hartree–Fock's levels, and its rate at kT = 3 eV is 11% above theirs."}, "in_ωB97M-V": {"dipole_moment_D": 2.3, "mean_polarisability_Å³": 5.02}, "atoms_in_ωB97X-D3(BJ)_Å": "B 0.000 0.000 0.000; F 0.076 -1.301 0.380; N 0.809 0.416 -1.084; H 1.420 -0.226 -1.556; H 0.828 1.352 -1.445; N -0.884 0.841 0.716; H -1.023 1.814 0.515; H -1.439 0.488 1.476", "run_times": ["ωB97X-D3(BJ) relaxations of a neutral species, with its vibrations, and its single points in four functionals and with spin–orbit coupling, and its ions at that structure, its Hartree–Fock orbitals and its dipole in small fields, in PySCF (8 atoms): 252 s on 4 vCPUs (AMD EPYC).", "ωB97X-D3(BJ) single points of a neutral and its cation, with the neutral's Hartree–Fock orbitals and G0W0 levels, in PySCF (8 atoms): 16 s on 4 vCPUs (AMD EPYC)."]}